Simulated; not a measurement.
{"formula": "Li2GeBr4", "space_group": "Fdd2", "property": "band gap", "method": {"name": "HSE06, without phonons or spin–orbit coupling, but for the values that name the coupling", "program": "dft", "known_error": "In our tests on 31 oxides and halides of Zn, Cd, Ga, In, Ge, Sn or Sb, HSE06's gap was nearly always narrower than the measured one, by 0.55 eV on average."}, "notes": ["HSE06's band edges were sought on its k-mesh, at points where the ground state's bands lie at or near their edges, and where its own levels pointed to a narrower gap. So a place that symmetry doesn't fix is usually taken from those bands, and is only rough.", "Coordinates of k are in the reciprocal axes of the conventional cell."], "values": {"band_gap_eV": 3.23, "gap_type": "indirect", "valence_top_at": "near k = (0, 0, 0.52)", "conduction_bottom_at": "near k = (0.71, 0, 0)", "least_direct_gap_eV": 3.65, "least_direct_gap_at": "zone-boundary point k = (0.5, 0.5, 0.5)", "band_gap_with_spin_orbit_eV": 3.17}, "structure": {"cell": {"a": 13.018, "b": 14.02, "c": 7.661}, "sites": [["Li", "16b", 0.0245, 0.2308, 0], ["Ge", "8a", 0, 0, 0.2359], ["Br", "16b", 0.1141, 0.3321, 0.7535], ["Br", "16b", 0.1179, 0.3259, 0.2583]], "relaxed_in": "r²SCAN+rVV10", "starting_structure": "a calculated one from the Alexandria database"}, "ground_state": {"method": "r²SCAN+rVV10", "program": "dft", "energy_above_hull_meV_per_atom": 26, "band_gap_eV": 2.75, "magnetic_order": "none"}, "notes_on_the_results": {"notes": ["The gap with spin–orbit coupling is HSE06's, less the 0.06 eV that the coupling takes from the gap in r²SCAN on this structure."]}, "run_times": {"this_property": ["HSE06 single point with band energies (14 atoms, 3×3×3 k-mesh, bands at 8 k-points): 26 s on 16 vCPUs (Intel Xeon).", "r²SCAN single point, 2 runs (14 atoms): 10 s (3×3×3 k-mesh) and 24 s (5×5×5 k-mesh) on 4 vCPUs (Intel Xeon).", "r²SCAN single point with band energies, 2 runs (14 atoms, 3×3×3 k-mesh): 9 s (bands at 48 k-points) and 13 s (bands at 66 k-points) on 16 vCPUs.", "r²SCAN+SOC single point with band energies (14 atoms, 3×3×3 k-mesh, with a search for the band edges over many further k-points): 45 s on 16 vCPUs (Intel Xeon).", "Together these used 27 vCPU-minutes.", "Of these, the runs added for a study of the band edges with spin–orbit coupling (methods run: r²SCAN, r²SCAN+SOC) used 20 vCPU-minutes.", "A calculation may also rest on runs that weren't added for it."]}}